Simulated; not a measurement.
{"formula": "Pd2In2Bi", "space_group": "P4/mbm", "property": "Bader charges", "method": {"name": "r²SCAN, with Bader's analysis of the density", "program": "our DFT code", "known_error": "In our tests on over 100 crystals, our DFT code's and VASP's mean charges of an element differed by 0.01 e in the median, and by about 0.3 e at most, in perchlorates, where our DFT code's match a calculation with all the electrons."}, "notes": ["A Bader charge is not an oxidation state: in a salt it's usually smaller, and in an alloy it also counts how the atoms share the space.", "Our own script averages the atoms' charges, and gives any maximum of the density on a bond between two like atoms of a non-metal or metalloid to those atoms.", "Electrons between the atoms, as in an electride, count as an atom's unless the density has a maximum there.", "The values leave out spin–orbit coupling."], "values": {"mean_charges_e": {"Pd": -0.62, "In": 0.54, "Bi": 0.15}, "mean_basin_volumes_Å3": {"Pd": 19.9, "In": 18.2, "Bi": 25.7}}, "structure": {"cell": {"a": 7.969, "c": 3.208}, "sites": [["Pd", "4g", 0.146, 0.646, 0], ["In", "4h", 0.3515, 0.8515, 0.5], ["Bi", "2a", 0, 0, 0]], "relaxed_in": "r²SCAN", "starting_structure": "a calculated one from the Alexandria database"}, "ground_state": {"method": "r²SCAN", "program": "our DFT code", "energy_above_hull_meV_per_atom": 124, "magnetic_order": "none"}, "run_times": {"this_property": ["Our DFT code, r²SCAN single point with Bader charges (10 atoms, 450 k-points): 45 s on 4 vCPUs (Intel Xeon)."]}}